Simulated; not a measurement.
{"formula": "Ba2UVS6", "space_group": "Fm-3m", "property": "band gap", "method": {"name": "HSE06, without phonons or spin–orbit coupling", "program": "dft", "known_error": "We have no test on such magnets, and in our tests on four magnetic dioxides of actinides HSE06 missed the measured gap by 0.3 eV on average."}, "notes": ["HSE06 can open a false gap in a magnetic chalcogenide, pnictide or intermetallic compound of V, Cr, Fe, Co or Ni that is really a metal, or make a real gap far too wide: in one of our tests three times the measured one.", "HSE06 with spin–orbit coupling isn't set up here for magnets.", "Spin–orbit coupling, which is left out, splits a partly filled f shell, and may change this gap markedly.", "The remaining notes are on the crystal's structure and ground state.", "A partly filled 5f shell has several states in r²SCAN, and a calculation can end in one that is up to 0.1 eV per atom above the lowest, with another gap and another ranking of the magnetic orders.", "The ground state's moments on uranium are the spins alone, without the orbital moments that spin–orbit coupling brings. The real moments on uranium, and their order, may be quite different, or they may vanish.", "r²SCAN puts the filled 5f levels of uranium too high and the empty ones too low, which can close a gap, and then makes its magnetic order unreliable.", "Without a U, r²SCAN can turn an insulating sulfide or selenide with moments into a metal, as r²SCAN did GaV₄S₈ in our tests, though most such metals had no gap in HSE06 either.", "r²SCAN can give a metal moments that are too large, or that the real one lacks, and can choose the wrong order."], "caution": "Some of these results are doubtful; see the notes after them.", "structure": {"cell": {"a": 9.935}, "sites": [["Ba", "8c", 0.25, 0.25, 0.25], ["U", "4a", 0, 0, 0], ["V", "4b", 0.5, 0.5, 0.5], ["S", "24e", 0.2588, 0, 0]], "relaxed_in": "r²SCAN", "starting_structure": "a calculated one from the Alexandria database"}, "values": {"band_gap_eV": 0.95, "gap_type": "direct", "valence_top_at": "Γ", "conduction_bottom_at": "Γ", "least_direct_gap_eV": 0.95, "band_gap_with_spin_orbit_eV": null}, "ground_state": {"method": "r²SCAN", "program": "dft", "energy_above_hull_meV_per_atom": 17, "band_gap_eV": 0.0, "band_gap_with_spin_orbit_eV": 0.0, "magnetic_order": "ferromagnetic"}, "notes_on_the_results": {"notes": ["Both edges belong to the majority spin.", "HSE06's state is the lower of two that were found with the d or f orbitals filled differently, by 84 meV per atom.", "The structure was relaxed as a metal's, since r²SCAN leaves it no gap.", "The remaining notes are on the crystal's structure and ground state.", "The V ions lie on a symmetry axis and, by a rough count from the net moment, may have their d level partly filled, and no run started from a Jahn–Teller distortion that alternates from ion to ion. So r²SCAN could have missed a gap that needs such a distortion, or an order of the orbitals or charges."]}, "run_times": {"this_property": ["HSE06 single point with band energies, 3 runs (10 atoms, 4×4×4 k-mesh, spin-polarised): from 2.4 min (bands at 7 k-points) to 3.3 min (bands at 2 k-points) on 16 vCPUs, summing to 8.0 min.", "PBEsol+U single point, 4 runs (10 atoms, 2×2×2 k-mesh, spin-polarised): 5 to 15 s each on 4 vCPUs (Intel Xeon), summing to 31 s.", "PBEsol+U search for the lowest filling of the orbitals (10 atoms, 2×2×2 k-mesh, spin-polarised, light settings): 42 s on 4 vCPUs (Intel Xeon).", "Together these used 2.2 vCPU-hours."]}}